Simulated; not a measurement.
{"formula": "Tl4Y3BiSe8", "space_group": "R-3m", "property": "Bader charges", "method": {"name": "r²SCAN+rVV10, with Bader's analysis of the density", "program": "our DFT code", "known_error": "In our tests on over 100 crystals, our DFT code's and VASP's mean charges of an element differed by 0.01 e in the median, and by about 0.3 e at most, in perchlorates, where our DFT code's match a calculation with all the electrons."}, "notes": ["Sites are numbered by element in the order of the structure's list, and are given only where an element's atoms differ by 0.05 e or more.", "A Bader charge is not an oxidation state: in a salt it's usually smaller, and in an alloy it also counts how the atoms share the space.", "Our own script averages the atoms' charges, and gives any maximum of the density on a bond between two like atoms of a non-metal or metalloid to those atoms.", "The values leave out spin–orbit coupling.", "The remaining notes are on the crystal's structure and ground state.", "Without spin–orbit coupling, the gap in r²SCAN+rVV10 of a compound of Pb, Bi or Po can be far wider than the real one, as it is in PbTe and Bi₂Te₃.", "With spin–orbit coupling a gap in r²SCAN+rVV10 is usually too narrow, so it needn't be nearer the real one than the gap without."], "values": {"mean_charges_e": {"Tl": 0.57, "Y": 1.95, "Bi": 1.18, "Se": -1.17}, "charges_of_unlike_sites_e": {"Se1": -1.27, "Se2": -1.13}, "mean_basin_volumes_Å3": {"Tl": 30.5, "Y": 15.4, "Bi": 23.3, "Se": 33.7}}, "structure": {"cell": {"a": 8.341, "c": 22.978}, "sites": [["Tl", "3a", 0, 0, 0], ["Tl", "9e", 0.5, 0, 0], ["Y", "9d", 0.5, 0, 0.5], ["Bi", "3b", 0, 0, 0.5], ["Se", "6c", 0, 0, 0.2353], ["Se", "18h", 0.1634, 0.8366, 0.0968]], "relaxed_in": "r²SCAN+rVV10", "starting_structure": "a calculated one from the Alexandria database"}, "ground_state": {"method": "r²SCAN+rVV10", "program": "our DFT code", "energy_above_hull_meV_per_atom": 3, "magnetic_order": "none"}, "run_times": {"this_property": ["Our DFT code, r²SCAN+rVV10 single point with Bader charges (16 atoms, 108 k-points): 61 s on 4 vCPUs (Intel Xeon)."]}}